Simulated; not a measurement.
{"material": "amorphous SiO₂/largely crystalline HfO₂ with an oxide layer of 50% Eu and 50% Nb", "family": "dipole layers between amorphous silica and largely crystalline hafnia", "design": {"dopant": "Eu", "codopant": "Nb", "share": 50}, "added_cations_1e14_per_cm2": {"Eu": 3.63, "Nb": 3.63}, "method": "Learned potentials made this structure. NEP89 quenched the two films, and PET-MAD relaxed them, and then, with every mass set to 25 u, melted the middle of the stack at 5000 K, held it at 3200 K for 4.5 ps, cooled it to 1400 K in 9 ps and then to 100 K, and relaxed it. r²SCAN in VASP at 420 eV (PAW, Γ point, dipole correction) then relaxed it for up to 12 steps, towards 0.12 eV/Å. Atoms tagged 0 stayed where the potentials put them, and those tagged 2 moved as one body. A threshold shift is the vacuum step of a blank, which is the same stack with a layer of HfO₂, less this stack's. The learned potential is poor for open 4f shells, so it melted Y in place of Eu, and only the DFT relaxation tells the two apart. There Eu is trivalent, with its 4f electrons held in the core, so their levels are left out of the gap. Our DFT code has no PAW file of Eu, Gd or Yb with 4f in the core, so VASP calculated these cells. The undoped ones are our DFT code's.", "check_against_measurements": "This method missed its check: for six elements, differences between mean shifts were 0.32 V off, where 0.25 was allowed and predicting no change gives 0.44. That supports a large change's direction, and not its size. The other quantities are unchecked. No measured shift was compared for Eu. No measured shift was compared for Nb.", "limits": "There is no silicon channel, gate metal or fixed charge, and the layer was put at the interface by hand. The potentials have no explicit long-range electrostatics. PET-MAD's energies favour large dipoles more than r²SCAN's do, so it probably exaggerates differences between layers. The slab's free faces can set its gap. The melt's height is fixed by an assumed volume for each oxide, which the added thickness mostly repeats.", "note": "This is one small glass. Its step scatters from glass to glass by 0.6 to 1.2 V, depending on the layer, so only the mean of many is a prediction. A state's shares are of its weight inside VASP's PAW spheres, and another division would give other shares.", "zero_of_the_shifts": "The blank only adds HfO₂ to HfO₂, which should shift nothing, yet its vacuum step lies 0.26 ± 0.05 V from that of the stack with no layer, for an unknown cause. So the zero of these shifts is unsure by about that much, and those from the blank were mostly more negative than the measured ones. This layer's mean shift is negative from the blank and positive from the stack with no layer, so the calculation doesn't show which way it moves a threshold.", "threshold_shift_of_all_cells_V": {"mean": -0.213, "standard_error": 0.067, "cells": 127, "mean_from_the_stack_with_no_layer": 0.052}, "r2SCAN": {"vacuum_step_hafnia_less_silica_eV": -0.798, "slab_gap_eV": 3.451, "highest_filled_state_shares": {"O": 0.95, "Si": 0.0, "Hf": 0.05, "Eu": 0.01, "Nb": 0.0}, "lowest_empty_state_shares": {"O": 0.15, "Si": 0.0, "Hf": 0.08, "Eu": 0.0, "Nb": 0.77}, "threshold_shift_V": -0.82, "largest_force_left_eV_per_angstrom": 0.096, "dopants": {"Eu": {"effective_coordination_number": 4.6, "oxygen_bond_angstrom": 2.262, "share_of_its_oxygens_on_Si": 0.67, "share_of_its_oxygens_on_Hf": 0.13}, "Nb": {"effective_coordination_number": 4.94, "oxygen_bond_angstrom": 1.963, "share_of_its_oxygens_on_Si": 0.23, "share_of_its_oxygens_on_Hf": 0.59}}, "Si_O_Si_bridges": 40, "oxygens_on_one_Si": 16, "O_O_bonds": 0}, "structure_from_the_learned_potentials": {"cell_angstrom": [10.5, 10.5, 30.0], "elements": "O O O O O O Si Si O Si Si O Si Si O O O Si O O O O O Si O Si O O O O O O Si O O Si Si Si O Si O O O O Si O O O Si O O Si Si Si O Si O O O Si O Si O O O Si O O O Si O O O Hf O Hf O O Hf O O O O O Hf Hf O O O O O O Hf O Hf O O O O Hf O O O O O O Hf Hf Hf Hf O O Hf O O O Hf Hf O O O Hf O O O Hf Hf Hf O Hf O O O Hf Hf O O Hf O O O O O Hf O Eu O O Eu O Nb O O O Eu O O O O O O O O O Nb Nb Nb Eu", "tags": "010010110101110000001111100001100101110110010101000011100010001111111111211221122212122212112112111122211112121122222122212122222121121112112111111111111111111111111111", "positions_angstrom": [[6.141, 8.973, 7.552], [3.753, 1.6, 12.863], [9.391, 1.949, 9.311], [10.166, 5.298, 6.505], [0.882, 7.62, 10.064], [6.963, 2.756, 8.664], [8.342, 3.219, 9.416], [5.699, 6.053, 14.818], [1.742, 6.793, 5.733], [4.606, 8.821, 10.685], [8.683, 5.002, 7.112], [8.651, 0.068, 11.364], [9.217, 4.491, 11.919], [7.344, 9.69, 11.993], [5.403, 3.307, 6.706], [3.148, 7.397, 7.91], [1.824, 9.548, 8.234], [3.17, 6.574, 6.506], [3.683, 3.306, 8.684], [4.172, 9.455, 9.301], [4.565, 7.228, 10.486], [9.225, 7.513, 16.571], [7.851, 8.138, 12.182], [3.106, 3.981, 10.063], [3.458, 9.212, 11.775], [0.199, 6.823, 6.256], [8.494, 9.266, 6.828], [4.538, 7.1, 5.777], [6.724, 8.22, 5.256], [2.403, 2.827, 10.923], [9.616, 3.396, 13.037], [7.877, 6.436, 6.89], [0.592, 8.653, 8.822], [2.097, 5.223, 9.774], [10.077, 9.801, 9.305], [9.021, 0.396, 9.783], [1.206, 6.178, 10.788], [6.341, 3.292, 15.748], [7.638, 0.006, 9.066], [7.256, 6.624, 12.224], [6.862, 6.491, 15.801], [3.407, 5.007, 6.757], [8.854, 4.558, 8.685], [1.968, 6.456, 12.166], [5.357, 8.448, 6.194], [8.43, 5.654, 12.712], [4.016, 9.436, 6.537], [1.617, 6.594, 15.486], [8.147, 7.855, 6.046], [7.968, 3.675, 6.426], [6.979, 1.038, 6.718], [7.304, 10.127, 7.539], [2.33, 2.384, 12.48], [5.282, 5.816, 10.162], [9.96, 1.901, 15.061], [4.506, 4.257, 7.673], [0.11, 7.644, 7.658], [5.345, 5.358, 8.586], [6.761, 6.062, 10.769], [3.329, 9.028, 7.985], [9.567, 7.525, 5.278], [6.842, 2.643, 7.054], [8.212, 3.634, 10.957], [7.327, 9.462, 17.266], [6.001, 9.507, 11.1], [8.872, 9.087, 16.693], [4.393, 4.64, 10.879], [8.724, 9.746, 15.212], [10.394, 5.228, 11.098], [9.134, 3.186, 14.599], [3.988, 9.998, 17.016], [2.064, 3.589, 13.453], [10.348, 3.612, 24.742], [3.504, 9.322, 19.113], [10.102, 5.295, 21.035], [10.346, 10.303, 23.217], [5.097, 9.184, 22.929], [3.393, 2.71, 20.917], [5.161, 6.724, 20.609], [5.096, 6.462, 22.73], [5.097, 3.933, 22.92], [6.845, 3.613, 24.739], [1.598, 3.126, 19.148], [8.596, 9.188, 22.924], [5.026, 1.441, 20.628], [6.846, 5.051, 23.21], [10.349, 6.419, 24.682], [10.344, 1.169, 24.694], [6.875, 5.301, 21.037], [1.596, 9.183, 22.925], [2.96, 4.751, 17.339], [3.435, 5.407, 21.123], [1.596, 7.71, 24.314], [3.529, 7.941, 20.729], [3.325, 4.235, 19.445], [8.598, 3.938, 22.928], [1.558, 8.887, 19.58], [10.48, 5.2, 17.595], [6.721, 0.019, 21.102], [8.506, 6.7, 20.62], [5.104, 1.212, 22.733], [8.597, 6.465, 22.727], [3.344, 8.859, 24.744], [6.718, 2.602, 20.629], [10.238, 7.826, 20.87], [3.386, 0.077, 21.061], [6.766, 4.081, 19.194], [1.597, 2.464, 24.318], [10.383, 4.15, 19.439], [5.096, 7.712, 24.316], [5.105, 5.33, 19.135], [5.601, 1.878, 16.166], [10.349, 5.049, 23.21], [3.347, 6.416, 24.686], [1.601, 6.46, 22.728], [10.345, 8.86, 24.741], [3.346, 10.297, 23.216], [10.11, 9.393, 19.467], [6.846, 6.419, 24.685], [6.847, 8.861, 24.742], [8.598, 1.217, 22.733], [1.728, 1.556, 20.588], [1.598, 3.931, 22.924], [8.182, 5.605, 18.856], [3.348, 3.61, 24.741], [3.348, 5.049, 23.211], [8.596, 7.715, 24.312], [5.098, 2.465, 24.315], [3.349, 1.168, 24.685], [8.626, 1.663, 20.651], [1.593, 1.21, 22.735], [8.453, 8.216, 19.179], [6.833, 7.925, 20.94], [6.847, 10.303, 23.217], [8.495, 5.726, 16.762], [10.452, 0.18, 21.0], [2.809, 2.042, 16.199], [8.597, 2.465, 24.319], [5.302, 0.181, 19.067], [4.742, 2.769, 18.739], [6.851, 1.17, 24.693], [8.674, 3.105, 19.138], [10.152, 9.695, 17.488], [1.674, 7.152, 20.776], [1.706, 9.623, 14.309], [3.039, 8.467, 15.723], [5.421, 4.412, 14.952], [4.422, 9.788, 14.403], [10.188, 0.23, 13.907], [6.961, 4.017, 17.078], [3.886, 1.416, 17.369], [2.626, 0.776, 18.803], [6.022, 6.45, 13.255], [7.521, 2.762, 14.745], [2.666, 5.52, 13.877], [5.332, 8.191, 19.006], [10.426, 2.615, 20.882], [2.718, 7.666, 17.725], [8.44, 0.228, 19.322], [4.248, 6.753, 14.991], [1.384, 1.047, 12.622], [1.661, 5.754, 19.374], [9.262, 4.58, 15.361], [7.058, 10.474, 13.33], [6.845, 9.351, 19.457], [1.715, 6.04, 17.291], [3.112, 10.349, 13.21], [6.489, 10.43, 15.36]]}, "structure_after_r2SCAN": {"cell_angstrom": [10.5, 10.5, 30.0], "elements": "O O O O O O Si Si O Si Si O Si Si O O O Si O O O O O Si O Si O O O O O O Si O O Si Si Si O Si O O O O Si O O O Si O O Si Si Si O Si O O O Si O Si O O O Si O O O Si O O O Hf O Hf O O Hf O O O O O Hf Hf O O O O O O Hf O Hf O O O O Hf O O O O O O Hf Hf Hf Hf O O Hf O O O Hf Hf O O O Hf O O O Hf Hf Hf O Hf O O O Hf Hf O O Hf O O O O O Hf O Eu O O Eu O Nb O O O Eu O O O O O O O O O Nb Nb Nb Eu", "tags": "010010110101110000001111100001100101110110010101000011100010001111111111211221122212122212112112111122211112121122222122212122222121121112112111111111111111111111111111", "positions_angstrom": [[6.141, 8.973, 7.552], [3.833, 1.643, 12.879], [9.391, 1.949, 9.311], [10.166, 5.298, 6.505], [0.851, 7.595, 10.058], [6.963, 2.756, 8.664], [8.346, 3.221, 9.432], [5.839, 6.087, 14.958], [1.742, 6.793, 5.733], [4.643, 8.873, 10.707], [8.683, 5.002, 7.112], [8.672, 0.06, 11.347], [9.237, 4.449, 11.989], [7.4, 9.686, 12.031], [5.403, 3.307, 6.706], [3.148, 7.397, 7.91], [1.824, 9.548, 8.234], [3.17, 6.574, 6.506], [3.683, 3.306, 8.684], [4.172, 9.455, 9.301], [4.664, 7.276, 10.493], [9.32, 7.52, 16.847], [7.836, 8.11, 12.142], [3.1, 3.978, 10.068], [3.514, 9.219, 11.829], [0.199, 6.823, 6.256], [8.494, 9.266, 6.828], [4.538, 7.1, 5.777], [6.724, 8.22, 5.256], [2.426, 2.824, 10.947], [9.542, 3.367, 13.152], [7.877, 6.436, 6.89], [0.592, 8.653, 8.822], [2.084, 5.216, 9.78], [10.077, 9.801, 9.305], [9.026, 0.397, 9.776], [1.203, 6.163, 10.809], [6.422, 3.34, 15.996], [7.638, 0.006, 9.066], [7.275, 6.588, 12.264], [7.024, 6.516, 15.92], [3.407, 5.007, 6.757], [8.854, 4.558, 8.685], [1.983, 6.489, 12.168], [5.357, 8.448, 6.194], [8.477, 5.654, 12.742], [4.016, 9.436, 6.537], [1.733, 6.581, 15.638], [8.147, 7.855, 6.046], [7.968, 3.675, 6.426], [6.979, 1.038, 6.718], [7.304, 10.127, 7.539], [2.393, 2.397, 12.516], [5.295, 5.822, 10.171], [10.053, 1.885, 15.142], [4.506, 4.257, 7.673], [0.11, 7.644, 7.658], [5.345, 5.358, 8.586], [6.763, 5.985, 10.829], [3.329, 9.028, 7.985], [9.567, 7.525, 5.278], [6.842, 2.643, 7.054], [8.252, 3.61, 10.983], [7.429, 9.54, 17.491], [6.01, 9.606, 11.181], [8.975, 9.104, 16.95], [4.375, 4.668, 10.88], [8.851, 9.725, 15.449], [10.436, 5.162, 11.17], [9.18, 3.16, 14.752], [4.025, 10.065, 17.272], [2.125, 3.619, 13.474], [10.414, 3.785, 24.975], [3.547, 9.412, 19.359], [10.166, 5.418, 21.274], [10.412, 10.476, 23.45], [5.163, 9.358, 23.162], [3.457, 2.835, 21.18], [5.218, 6.851, 20.845], [5.162, 6.636, 22.963], [5.163, 4.106, 23.153], [6.91, 3.786, 24.972], [1.676, 3.224, 19.419], [8.662, 9.361, 23.157], [5.082, 1.571, 20.864], [6.912, 5.224, 23.443], [10.415, 6.592, 24.915], [10.41, 1.342, 24.926], [6.956, 5.444, 21.276], [1.662, 9.356, 23.158], [3.077, 4.784, 17.61], [3.464, 5.562, 21.353], [1.662, 7.884, 24.546], [3.589, 8.056, 20.961], [3.39, 4.331, 19.713], [8.663, 4.111, 23.161], [1.627, 8.957, 19.817], [10.543, 5.155, 17.776], [6.802, 0.181, 21.338], [8.587, 6.817, 20.851], [5.17, 1.385, 22.966], [8.662, 6.638, 22.96], [3.409, 9.032, 24.977], [6.774, 2.73, 20.851], [10.311, 7.935, 21.112], [3.456, 0.214, 21.31], [6.854, 4.21, 19.454], [1.662, 2.637, 24.551], [10.457, 4.243, 19.695], [5.162, 7.885, 24.549], [5.173, 5.413, 19.421], [5.608, 1.985, 16.421], [10.415, 5.222, 23.443], [3.413, 6.589, 24.919], [1.667, 6.633, 22.961], [10.411, 9.033, 24.974], [3.412, 10.47, 23.448], [10.191, 9.494, 19.731], [6.912, 6.592, 24.918], [6.913, 9.034, 24.975], [8.664, 1.39, 22.966], [1.789, 1.678, 20.843], [1.664, 4.104, 23.157], [8.267, 5.708, 19.076], [3.414, 3.783, 24.974], [3.413, 5.222, 23.444], [8.662, 7.888, 24.545], [5.164, 2.638, 24.548], [3.415, 1.341, 24.918], [8.685, 1.783, 20.885], [1.658, 1.384, 22.968], [8.549, 8.307, 19.417], [6.902, 8.049, 21.173], [6.913, 10.476, 23.45], [8.598, 5.728, 16.973], [10.539, 0.304, 21.243], [2.781, 2.086, 16.408], [8.663, 2.638, 24.552], [5.339, 0.284, 19.316], [4.766, 2.852, 19.009], [6.917, 1.343, 24.926], [8.737, 3.215, 19.398], [10.238, 9.733, 17.751], [1.74, 7.237, 20.994], [1.782, 9.618, 14.382], [3.145, 8.517, 15.903], [5.584, 4.444, 15.108], [4.536, 9.893, 14.53], [10.171, 0.183, 13.93], [7.04, 4.091, 17.315], [3.89, 1.501, 17.613], [2.64, 0.853, 19.075], [6.093, 6.432, 13.36], [7.586, 2.65, 15.038], [2.764, 5.58, 13.919], [5.374, 8.275, 19.238], [10.485, 2.736, 21.124], [2.753, 7.715, 17.94], [8.538, 0.336, 19.569], [4.397, 6.796, 15.156], [1.456, 1.066, 12.697], [1.674, 5.831, 19.591], [9.264, 4.56, 15.515], [7.327, 10.41, 13.437], [6.911, 9.467, 19.691], [1.787, 6.057, 17.48], [3.196, 10.372, 13.297], [6.65, 10.578, 15.524]]}, "run_times": ["melt and quench of 2 cells with the learned potential PET-MAD, 64 runs (168 atoms): 2,501 to 6,194 s each on 4 vCPUs (AMD EPYC, Intel Xeon).", "r²SCAN relaxation in VASP, 128 runs (168 atoms): 1,434 to 18,487 s each on 16 vCPUs (AMD EPYC, Intel Xeon).", "HSE06 single point in VASP, 4 runs (168 atoms): 1,682 to 2,807 s each on 16 vCPUs (AMD EPYC, Intel Xeon)."]}